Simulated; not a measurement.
{"formula": "Ni3Si", "space_group": "Pm-3m", "property": "relaxed structure and ground state", "method": {"name": "HSEsol", "program": "dft", "in_general": "The crystal is relaxed with density functional theory in a plane-wave PAW code, using HSEsol, a hybrid of PBEsol with a quarter of exact exchange at short range, with spin. DFT starts from a learned potential's guess (PET-MAD or PET-OMat) where that lies near the starting structure, and from the starting structure too where the guess goes far. A few collinear magnetic orders are tried wherever a moment survives, and the relaxation keeps the starting symmetry unless such an order lowers it. All this is at 0 K, for perfectly ordered crystals, without zero-point energy, spin–orbit coupling, a Hubbard U or long-range dispersion forces. Here r²SCAN relaxes each crystal first and searches its magnetic orders. HSEsol then relaxes it again on a coarser k-mesh, and its energy is corrected to the usual mesh by the change that r²SCAN shows between the two. In HSE06, where we tested it, that leaves an error of about 2 meV per atom in an insulator, and up to 20 in a metal. Where both functionals give a crystal no moments and a gap of over 0.15 eV, and r²SCAN shows that the coarser mesh displaces its structure, that is corrected in the same way.", "caveats": ["Elemental Ni's magnetic order and energy are in doubt, since its d orbitals have several states. In our tests in HSE06, a ferromagnet of lower symmetry lay 0.05 eV per atom below the cubic one that was compared.", "HSEsol keeps HSE06's screening length, which HSE06's authors chose partly by its agreement with 13 solids' measured band gaps."]}, "notes": ["HSEsol began from r²SCAN's result, and ran on a coarser k-mesh. Its energy is corrected to the usual mesh by the change that r²SCAN shows between the two, which in a metal leaves it uncertain by 5 to 20 meV per atom.", "Elemental Ni's magnetic order and energy are in doubt, since its d orbitals have several states. In our tests in HSE06, a ferromagnet of lower symmetry lay 0.05 eV per atom below the cubic one that was compared."], "values": {"volume_Å3_per_atom": 10.1, "density_g_per_cm3": 8.39, "formation_energy_eV_per_atom": -0.476, "band_gap_eV": 0.0, "magnetic_order": "ferromagnetic", "net_spin_moment_μB_per_formula_unit": 0.13, "largest_atomic_spin_moment_μB": 0.06}, "structure": {"cell": {"a": 3.431}, "sites": [["Ni", "3c", 0, 0.5, 0.5], ["Si", "1a", 0, 0, 0]], "relaxed_in": "HSEsol", "starting_structure": "a calculated one from the Materials Project", "before_relaxation": {"space_group": "Pm-3m", "cell": {"a": 3.464}, "sites": [["Ni", "3c", 0, 0.5, 0.5], ["Si", "1a", 0, 0, 0]]}}, "notes_on_the_results": {"notes": ["Relaxed Ni₃Si: space group Pm-3m, 4 atoms in the primitive cell, 10.10 Å³ per atom, 8.39 g/cm³", "Neighbours: Ni has 8 Ni at 2.43 Å and 4 Si at 2.43 Å [cuboctahedron]. Si has 12 Ni at 2.43 Å [cuboctahedron]. The shortest Si–Si distance is 3.43 Å.", "Formation energy: −0.476 eV per atom, from ferromagnetic fcc Ni (space group Fm-3m) and Si (space group Fd-3m).", "Magnetism: ferromagnetic, with a net moment of 0.13 μB per formula unit (μ₀M = 0.036 T). The moments within atomic spheres, whose radii are about 0.4 of each atom's shortest bond and so grow with it, are Ni 0.06 μB. r²SCAN gives smaller moments or none. These came from a start with parallel high spins in HSEsol, which ended 2 meV per atom below its run from r²SCAN's state, before any atom moved. Opposed spins of that size weren't tried, so they may lie lower.", "r²SCAN had relaxed the crystal to 10.40 Å³ per atom.", "Band gap (HSEsol): none, so it is a metal."]}, "run_times": {"this_calculation": ["r²SCAN single point, 10 runs (4 atoms): from 2 s (686 k-points, light settings) to 48 s (5,324 k-points, spin-polarised) on 4 vCPUs (AMD EPYC), summing to 2.2 min.", "r²SCAN relaxation, 2 runs (4 atoms): 21 s (5,324 k-points, 4 steps) and 26 s (864 k-points, spin-polarised, 5 steps) on 4 vCPUs (AMD EPYC).", "HSEsol single point, 3 runs (4 atoms, 500 k-points): from 18 s to 71 s (spin-polarised) on 16 vCPUs, summing to 2.5 min.", "HSEsol relaxation, 2 runs (4 atoms, 500 k-points, 5 steps): 88 s and 1.8 min (spin-polarised) on 16 vCPUs (AMD EPYC).", "Together these used 1.7 vCPU-hours."]}}